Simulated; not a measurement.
{"formula": "K4Ge(P2S6)2", "space_group": "C2/c", "property": "the gap in a hybrid whose exact exchange follows the crystal's screening at every distance", "method": {"name": "a range-separated dielectric-dependent hybrid, starting from the crystal as relaxed in r²SCAN+rVV10", "program": "dft", "run_in": "DD-RSH-CAM with spin–orbit coupling", "in_general": "DD-RSH-CAM (Chen et al., 2018, Phys. Rev. Materials 2, 073803) has full exact exchange at short range, and at long range a share 1/ε∞, by r²SCAN. Elements beyond Ni bring spin–orbit coupling, except beside some lanthanides. Zero-point motion is omitted. On 37 semiconductors without O or Cu, at measured cells, its mean error was 0.16 eV, and plain HSE06's 0.22. Many oxides' gaps are 0.5 to 1 eV too wide. The DFT code gives the permittivity, the screening and the levels. Our own scripts fit the range, and find the band edges, taking levels between the k-mesh's points from a like hybrid of shorter range."}, "values": {"band_gap_by_DD-RSH-CAM_in_eV": 4.19, "excess_of_the_least_direct_gap_over_the_band_gap_by_DD-RSH-CAM_in_eV": 0.06, "electronic_permittivity_by_r²SCAN": 4.17, "inverse_range_of_the_screening_in_Å⁻¹": 1.22}, "structure": {"cell": {"a": 11.992, "b": 7.764, "c": 23.176, "beta": 99.81}, "sites": [["K", "8f", 0.0972, 0.0883, 0.1857], ["K", "8f", 0.1845, 0.4766, 0.545], ["Ge", "4e", 0, 0.541, 0.25], ["P", "8f", 0.0963, 0.2844, 0.8748], ["P", "8f", 0.1494, 0.437, 0.3839], ["S", "8f", 0.0409, 0.2999, 0.4199], ["S", "8f", 0.0678, 0.323, 0.6789], ["S", "8f", 0.0789, 0.2067, 0.9532], ["S", "8f", 0.1444, 0.3748, 0.2918], ["S", "8f", 0.1915, 0.1484, 0.8289], ["S", "8f", 0.1906, 0.0686, 0.5777]], "relaxed_in": "r²SCAN+rVV10", "starting_structure": "a measured one from the Crystallography Open Database"}, "notes_on_the_results": {"notes": ["The DFT code calculated the crystal as relaxed in r²SCAN+rVV10, with no atom moved, and made its orbitals self-consistent in the dielectric-dependent hybrid DD-RSH-CAM. Here its share of exact exchange falls from 100% at short range to 24.0% at long range, and the rest is PBE's. The share is half way down when two electrons are 0.39 Å apart.", "The share at long range is the inverse of the electronic permittivity, which by perturbation theory in r²SCAN is 4.17, the mean of the principal values 3.81, 4.13 and 4.57.", "The inverse range, μ = 1.22 Å⁻¹, is fitted to the screening, as calculated at 2392 wavevectors in the random-phase approximation on r²SCAN's bands.", "Band gap in DD-RSH-CAM, with spin–orbit coupling: 4.19 eV, indirect, from the zone-boundary point k = (0.5, 0.5, −0.5) to a point near k = (0, 0.21, 0). The least direct gap is 4.26 eV, at Γ. Without the coupling the band gap is the same. Here k is in the reciprocal axes of the conventional cell."]}, "run_times": {"this_calculation": ["r²SCAN DFPT permittivity and Born charges with their ground state (42 atoms, 15 k-points, further k-points of its own for the field's response): 62 s on 16 vCPUs (AMD EPYC).", "RPA@r²SCAN dielectric matrix at one q-point with its ground state (42 atoms, 2 k-points, 4,435 empty bands, 100 eV screening cutoff): 16 min on 16 vCPUs (Intel Xeon).", "DD-RSH-CAM single point (42 atoms, 9 k-points): 4.2 min on 32 vCPUs (Intel Xeon).", "DD-RSH-CAM's screened stand-in single point with band energies (42 atoms, 9 k-points, bands at 7 k-points): 12 min on 32 vCPUs (Intel Xeon).", "r²SCAN+SOC single point with band energies (42 atoms, 9 k-points, with a search for the band edges over many further k-points): 34 s on 16 vCPUs (AMD EPYC).", "DD-RSH-CAM+SOC single point (42 atoms, 9 k-points): 72 min on 32 vCPUs (Intel Xeon).", "DD-RSH-CAM's screened stand-in+SOC single point with band energies (42 atoms, 9 k-points, bands at 4 k-points): 5.2 h on 32 vCPUs (Intel Xeon).", "Together these used 219 vCPU-hours."]}}